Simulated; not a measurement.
{"film": "amorphous In–Ga–Zn oxide (In:Ga:Zn = 1:1:2)", "defect": "one added H", "method": "Plane-wave PAW DFT in VASP 6.6.1, with the potentials In_d, Ga_d_GW, Zn, O and H, at 450 eV, in a periodic amorphous cell of about 72 metal atoms, made self-consistent at the one k-point (¼, ¼, ¼). Each run begins with a rough one in PBEsol, which in a charged cell gives a BRMIX warning, as it starts from neutral atoms. Every run is a single point at a structure that r²SCAN relaxed in our DFT code, in a cell that a learned potential had quenched. A defect's structure is a minimum from a search about one site. It needn't be the lowest there, nor its charge the stable one. The cell has one defect for about 100 O, and a uniform background cancels any charge. Its O are matched to the perfect film's by the least movement, which also names any vacant site, and a distance from the defect is from the nearest of that site and its H. r²SCAN and LAK are meta-GGAs, and HSE06 is a screened hybrid. A shift is a core electron's binding energy, as XPS sees it, less its element's mean in the perfect cell. An initial-state shift has no hole, and is that of the depth of r²SCAN's 1s level, for the metals too. A shift with the hole comes from the cost in total energy of taking an electron from one atom's O 1s, In 3d, Ga 2p or Zn 2p shell and out of the cell, while the valence electrons relax, without spin, and the atoms and the other core electrons are held. That cost less the 1s level's depth is set against its mean over eight O, or two atoms of that metal, drawn at random from the perfect cell, and the difference is added to the initial-state shift. A defect's cell is aligned with the perfect one on the levels of the half of the atoms that lie furthest from the defect. The atoms described are any hydroxyl's O, the nearest metal to any H on metal and, where electrons are trapped, the nearby metal or pair of metals whose spheres gain most s electrons in r²SCAN. Beside an H, those must also match the metals that hold the electrons in our DFT code. If that leaves no O or no metal, the most changed one is added, which is that within 4 Å whose 1s level the defect moves most, up or down. In, Ga and Zn count as bonded to O within 2.65, 2.35 and 2.5 Å, and to H within 2.45, 2.2 and 2.25, and H to O within 1.3.", "film's_making": "The film is modelled by 8 cubic, periodic and stoichiometric cells of 162 atoms, with no surface and no hydrogen of their own. A learned potential cooled each from a melt, at 30 K/ps from 1,900 to 700 K, at no pressure. Most compositions were cooled more slowly, but those like this one then tend to crystallise. r²SCAN relaxed the cells to zero pressure, though a cube keeps a shear stress of about 1 GPa, and aged them: it put a vacancy (neutral, and +2) or a proton at each O, or a hydride beside each metal atom, relaxed, undid that and relaxed again, and kept any form that was over 0.04 eV lower with no O–O or metal–metal bond. A wider search can still find lower ones. A sputtered or ALD film isn't made so, and its structure may differ.", "known_errors": "An initial-state shift can have the wrong sign beside a defect: in our first 450 or so defects, r²SCAN's hole added 0.4 to 1.0 eV at a hydroxyl, and took 0.3 to 1.0 eV from a metal with trapped electrons, 0.2 ± 0.1 from a hydride's metal and 0.1 ± 0.2 from an O beside a vacancy. Beside a charged defect that was alone, with no free carriers, the shifts would be roughly 0.2 eV higher for each positive charge and lower for each negative one, which can be 100% of them, and that isn't added. The few drawn atoms leave the zero of the shifts with a hole unsure by about 0.04 eV, or 8% of a shift of 0.5 eV. In five defects' cells, a cutoff of 600 eV or four k-points moved r²SCAN's shifts by at most 0.01 eV, or 2% of their mean size. Between gases, such shifts were within about 5% of those of PySCF with all electrons, though each metal had only two or three gases. No larger cell was tried, and no second code has repeated a film.", "lab_check": "Against hydroxyls' measured O 1s shifts in eight crystalline hydroxides and oxyhydroxides, r²SCAN's were 14% (0.16 eV) off on average, mostly too small, which passes our bar of 25%. LAK's and HSE06's were 12% off. In amorphous InGaZnO₄, ZnGa₂O₄ and ZnAl₂O₄, seven separations of O 1s from a metal's line, less the same in that metal's own oxide, were 92% (0.23 eV) off in r²SCAN, which misses that bar, though the sources themselves scatter by 0.1 to 0.3 eV. The shifts of metal–metal bonds in GaSe and InSe had the right sign and were 33% too small, but are too few for a test. No shift at a vacancy or a hydride was checked.", "series": "XPS shifts: added H atoms in amorphous In–Ga–Zn oxide (In:Ga:Zn = 1:1:2)", "cell": {"name": "cell 5, site 118, from a search of the whole cell", "atoms_with_no_defect": "In18 Ga18 Zn36 O90", "side_Å": 12.83, "film's_density_g/cm³": 5.67}, "charge": "−1", "hydrogen_is": "a hydroxyl", "atoms_within_4_Å_of_the_defect_or_described_below,_by_their_numbers_in_this_cell,_xyz_in_Å": "H 162: 0.00 0.00 0.00; O 123: -0.42 0.79 -0.44; O 132: 1.01 -1.25 0.47; Ga 20: 0.19 0.56 -2.19; Zn 41: -1.28 1.83 0.96; O 117: 1.99 0.33 -1.98; O 128: -0.48 -1.22 -2.55; In 0: 2.48 1.22 1.10; Ga 24: 0.38 -2.80 1.15; O 89: -1.38 0.67 2.65; In 5: 2.64 -1.34 -0.80; O 118: 0.96 2.26 2.13; Ga 26: -1.63 -1.12 2.82; O 134: -2.79 -1.45 1.40; O 121: -0.95 -3.35 -0.04; Zn 60: -0.08 -3.04 -1.73; O 112: -0.30 -2.43 2.83; O 90: -3.27 1.73 0.84; O 129: 2.54 0.04 2.90; Ga 33: -2.68 -2.79 0.16; O 102: -0.38 1.72 -3.49", "about_this_form": ["Unlike most, this form came from a search of the whole cell, and its H lies within 3.5 Å of the site.", "In r²SCAN this form's highest filled level lies over the conduction edge or within 0.3 eV of it, so in a larger cell the band may take its electrons.", "Its H is bonded as at charge +1, and metals nearby trap the two further electrons. Except in Ga-rich films with no In, such forms nearly always lie over their site's form at +1 in HSE06, even with the Fermi level at the conduction edge."], "atoms": [{"line": "O 1s of atom 123", "is": "a hydroxyl's O", "neighbours_(and_how_many_O_each_metal_has)": "Ga at 1.87 Å (4 O), Zn at 1.94 Å (4 O); H at 1.002 Å", "from_the_defect_Å": 1.0, "in_the_perfect_film": "Ga at 1.83 Å (4 O), Zn at 1.89 Å (4 O), In at 2.14 Å (5 O)", "moved_from_there_Å": 0.48, "initial-state_shift_in_r²SCAN_eV": 0.4, "of_which_the_change_from_the_perfect_film_eV": 0.67, "shift_with_the_hole_eV": {"r²SCAN": 1.13, "LAK": 1.23, "HSE06": 1.12}}, {"line": "In 3d of atom 0", "is": "a metal with a share of the trapped electrons", "neighbours": "O at 2.11 and 2.16 Å; nearest metal Ga at 3.18 Å", "from_the_defect_Å": 2.97, "in_the_perfect_film": "O at 2.05, 2.09, 2.11, 2.14 and 2.20 Å; nearest metal Zn at 2.95 Å", "moved_from_there_Å": 1.58, "s_electrons_gained_in_r²SCAN": 0.35, "initial-state_shift_in_r²SCAN_eV": -0.17, "of_which_the_change_from_the_perfect_film_eV": -0.12, "shift_with_the_hole_eV": {"r²SCAN": -0.8, "LAK": -0.79, "HSE06": -0.88}}], "other_atoms_within_4_Å": {"columns": "the atom (and its neighbours), its distance from the defect in Å, its initial-state shift in r²SCAN, and the change in that from the perfect film, in eV", "rows": ["O 132 (InGa, was In2Ga) 1.67 -0.57 -0.63", "Ga 20 (4 O) 2.27 0.10 0.15", "Zn 41 (4 O) 2.43 -0.04 -0.27", "O 117 (InGaZn) 2.83 -0.39 -0.22", "O 128 (GaZn3) 2.86 0.57 -0.03", "Ga 24 (4 O) 3.05 -0.04 -0.20", "O 89 (InGaZn2) 3.06 0.03 -0.22", "In 5 (5 O) 3.07 -0.40 -0.10", "O 118 (InGaZn) 3.25 -0.36 0.22", "Ga 26 (4 O) 3.44 0.17 -0.12", "O 134 (Ga2Zn) 3.45 0.17 -0.15", "O 121 (Ga2Zn) 3.48 0.21 -0.13", "Zn 60 (4 O) 3.50 0.40 -0.08", "O 112 (Ga2Zn2) 3.74 0.64 -0.07", "O 90 (InZn3) 3.79 -0.38 -0.48", "O 129 (InGaZn) 3.85 -0.55 -0.22", "Ga 33 (4 O) 3.87 0.01 -0.10", "O 102 (In2Ga) 3.91 -0.04 0.08"]}, "initial-state_shifts_in_r²SCAN_of_the_cell's_89_O_other_than_a_hydroxyl's": {"mean_change_from_the_perfect_film_of_the_11_within_4_Å_eV": -0.17, "greatest_eV": {"here": 0.71, "at_the_same_sites_in_the_perfect_film": 0.72}, "number_over_+0.8_eV": {"here": 0, "at_the_same_sites_in_the_perfect_film": 0}}, "rough_addition_to_the_shifts_beside_the_defect_if_it_were_alone,_with_no_background_or_free_carriers,_as_a_point_charge_in_the_film's_calculated_static_permittivity_eV": -0.23, "mean_seconds_for_one_hole_on_16_vCPUs,_with_the_last_two_starting_from_r²SCAN's_orbitals": {"the start in PBEsol": 292, "r²SCAN": 384, "LAK": 506, "HSE06": 2472}, "run_times": ["r²SCAN ground state, with core levels and field gradients, in VASP, 2 runs (162 to 163 atoms): 559 to 692 s each on 16 vCPUs (AMD EPYC, Intel Xeon).", "single points with a core hole in r²SCAN, then LAK, then HSE06, in VASP, 2 runs (163 atoms): 3,181 to 4,129 s each on 16 vCPUs (AMD EPYC, Intel Xeon).", "LAK ground state, with core levels and field gradients, in VASP (163 atoms): 635 s on 16 vCPUs (Intel Xeon).", "HSE06 ground state, with core levels and field gradients, in VASP (163 atoms): 6,533 s on 16 vCPUs (AMD EPYC)."]}